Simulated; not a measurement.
{"formula": "C19H13BF2N2O2", "space_group": "Cc", "property": "band gap", "method": {"name": "HSE06, without phonons or spin–orbit coupling, but for the values that name the coupling", "program": "dft", "known_error": ""}, "notes": ["HSE06's band edges were sought on its k-mesh, at points where the ground state's bands lie at or near their edges, and where its own levels pointed to a narrower gap. So a place that symmetry doesn't fix is usually taken from those bands, and is only rough.", "Coordinates of k are in the reciprocal axes of the conventional cell."], "structure": {"cell": {"a": 12.396, "b": 16.117, "c": 7.674, "beta": 99.44}, "sites": [["C", "4a", 0, 0.0029, 0], ["C", "4a", 0.0111, 0.1443, 0.4676], ["C", "4a", 0.0113, 0.4891, 0.8647], ["C", "4a", 0.0222, 0.3806, 0.254], ["C", "4a", 0.0772, 0.4571, 0.2871], ["C", "4a", 0.1031, 0.0118, 0.9498], ["C", "4a", 0.113, 0.1377, 0.4168], ["C", "4a", 0.1477, 0.0924, 0.9178], ["C", "4a", 0.1607, 0.0599, 0.4135], ["C", "4a", 0.1737, 0.3304, 0.6531], ["C", "4a", 0.2574, 0.0947, 0.9026], ["C", "4a", 0.2621, 0.3378, 0.5617], ["C", "4a", 0.2868, 0.2274, 0.7422], ["C", "4a", 0.3204, 0.0159, 0.9493], ["C", "4a", 0.3202, 0.1509, 0.82], ["C", "4a", 0.3339, 0.2735, 0.6183], ["C", "4a", 0.3458, 0.4156, 0.0749], ["C", "4a", 0.4221, 0.1104, 0.8102], ["C", "4a", 0.4536, 0.4254, 0.0129], ["H", "4a", 0.0229, 0.4254, 0.9064], ["H", "4a", 0.0532, 0.3264, 0.1968], ["H", "4a", 0.1019, 0.3688, 0.6466], ["H", "4a", 0.1565, 0.4725, 0.2558], ["H", "4a", 0.1576, 0.1918, 0.3842], ["H", "4a", 0.2704, 0.384, 0.4632], ["H", "4a", 0.2802, 0.4022, 0.9645], ["H", "4a", 0.3245, 0.4722, 0.1398], ["H", "4a", 0.3385, 0.0044, 0.0915], ["H", "4a", 0.3477, 0.3638, 0.167], ["H", "4a", 0.4082, 0.2581, 0.5693], ["H", "4a", 0.4582, 0.4415, 0.5325], ["H", "4a", 0.476, 0.2946, 0.9774], ["B", "4a", 0.1164, 0.2428, 0.9024], ["O", "4a", 0.08, 0.1548, 0.8939], ["O", "4a", 0.263, 0.055, 0.3688], ["N", "4a", 0.188, 0.2641, 0.7612], ["N", "4a", 0.4184, 0.0309, 0.8781], ["F", "4a", 0.0219, 0.2901, 0.8694], ["F", "4a", 0.1751, 0.258, 0.0698]], "relaxed_in": "r²SCAN+rVV10", "starting_structure": "a measured one from the Crystallography Open Database"}, "values": {"band_gap_eV": 2.36, "gap_type": "indirect, but nearly direct", "valence_top_at": "zone-boundary point k = (0.5, 0.5, 0)", "conduction_bottom_at": "near k = (0.24, 0.94, −0.45)", "least_direct_gap_eV": 2.38, "least_direct_gap_at": "zone-boundary point k = (0, 1, 0)", "band_gap_with_spin_orbit_eV": 2.36}, "ground_state": {"method": "r²SCAN+rVV10", "program": "dft", "energy_above_hull_meV_per_atom": 242, "band_gap_eV": 1.82, "magnetic_order": "none"}, "notes_on_the_results": {"notes": ["Spin–orbit coupling doesn't change the gap in r²SCAN on this structure, and so is taken not to change HSE06's."]}, "run_times": {"this_property": ["HSE06 single point with band energies (78 atoms, 12 k-points, bands at 4 k-points): 79 s on 32 vCPUs (Intel Xeon).", "r²SCAN single point, 2 runs (78 atoms): 8 s (12 k-points) and 20 s (54 k-points) on 16 vCPUs (AMD EPYC).", "r²SCAN single point with band energies, 2 runs (78 atoms, 12 k-points): 19 s (bands at 48 k-points) and 40 s (bands at 42 k-points) on 16 vCPUs.", "r²SCAN+SOC single point with band energies (78 atoms, 12 k-points, with a search for the band edges over many further k-points): 1.9 min on 16 vCPUs (AMD EPYC).", "Together these used 95 vCPU-minutes.", "Of these, the runs added for a study of the band edges with spin–orbit coupling (methods run: r²SCAN, r²SCAN+SOC) used 53 vCPU-minutes.", "A calculation may also rest on runs that weren't added for it."]}}